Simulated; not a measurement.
{"formula": "YHfGa3", "space_group": "Cmcm", "property": "orbital make-up of the electronic states", "method": {"name": "r²SCAN, with Löwdin's projections of the states", "program": "our DFT code", "known_error": "In our tests on 61 crystals, our DFT code and VASP agreed within 0.05 eV on a centre and 1 point on a share nine times in ten, but another choice of orbitals often changes a share by 10 to 60% of itself, and typically moves a centre by 0.1 eV, or by 0.3 for an early metal's d and 0.7 for a metal's p."}, "notes": ["Our DFT code projects the states on free atoms' orbitals, made orthogonal by Löwdin's method, and our own script averages over energy, so counts and shares are approximate.", "A shell's centre is the mean energy of the middle 80% of its filled states, over all its element's atoms, and its marks are the means around their 10% and 90% points. Its count includes its share of the bonds, so a formally empty shell has one too.", "Energies are from the Fermi level, and states are counted down to −17 eV. A shell may have gaps between its marks, so its centre is a mean and needn't be a level. Weight in a distant band can pull a mark far out, and the centre too.", "Densities of states are of both spins, and are converged to about 5%, except beside narrow peaks and in dips. Those at the Fermi level are averaged over about 0.1 eV, so beside a steep edge they take in its tail.", "The rest of the states lies in shells that aren't named, such as most elements' outer s, or in no orbital, as between the atoms. Most metals' empty p shells aren't projected on, so their neighbours' counts and shares take in part of that weight.", "The d shell of Y is wide enough to take in part of the neighbours' states, so its weight in the filled states and at the Fermi level can be too high.", "These states are calculated without spin–orbit coupling, which would split Hf 5d."], "structure": {"cell": {"a": 3.992, "b": 24.753, "c": 3.999}, "sites": [["Y", "4c", 0, 0.0761, 0.25], ["Hf", "4c", 0, 0.7929, 0.25], ["Ga", "4c", 0, 0.3763, 0.25], ["Ga", "4c", 0, 0.4745, 0.25], ["Ga", "4c", 0, 0.6825, 0.25]], "relaxed_in": "r²SCAN", "starting_structure": "a calculated one from the Alexandria database"}, "values": {"filled_shells": {"Y 4d": {"electrons_per_atom": 2.1, "centre_eV": -2.16, "lower_mark_eV": -7.2, "upper_mark_eV": -0.3}, "Hf 5d": {"electrons_per_atom": 2.9, "centre_eV": -1.8, "lower_mark_eV": -5.7, "upper_mark_eV": -0.4}, "Ga 4s": {"electrons_per_atom": 1.0, "centre_eV": -7.18, "lower_mark_eV": -9.5, "upper_mark_eV": -3.4}, "Ga 4p": {"electrons_per_atom": 2.4, "centre_eV": -2.88, "lower_mark_eV": -7.3, "upper_mark_eV": -0.8}}, "states_at_the_fermi_level_per_eV_per_atom": 0.37, "mean_states_per_eV_per_atom_in_ranges_from_the_fermi_level": {"−1.5 to 0 eV": 0.63, "−0.3 to 0 eV": 0.37, "0 to 0.3 eV": 0.41, "0 to 1.5 eV": 0.32}, "shares_at_the_fermi_level_percent": {"Hf 5d": 40, "Y 4d": 34, "Ga 4p": 22, "Ga 4s": 2, "the rest": 3}, "states_at_the_fermi_level_per_eV_per_atom_of_its_element": {"Y 4d": 0.62, "Hf 5d": 0.74, "Ga 4s": 0.009, "Ga 4p": 0.13}}, "ground_state": {"method": "r²SCAN", "program": "our DFT code", "energy_above_hull_meV_per_atom": 47, "magnetic_order": "none"}, "notes_on_the_results": {"notes": ["Within 1.5 eV of the Fermi level the density of states, per eV and atom and averaged over about 0.1 eV, is highest (0.81) at −1.15 eV. It stays above half of that from −2.68 to −0.33 eV, which reaches beyond those 1.5 eV. Within 1.5 eV of the Fermi level it is lowest (0.19) at +1.20 eV."]}, "run_times": {"this_property": ["Our DFT code, r²SCAN single point with density of states (10 atoms, 9×9×9 k-mesh, 17×17×17 k-mesh for the density of states): 56 s on 16 vCPUs (AMD EPYC)."]}}